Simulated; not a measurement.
{"formula": "Rb6I3Br2Cl", "space_group": "C2/m", "property": "spin–orbit splittings at the band edges", "method": {"name": "r²SCAN with spin–orbit coupling", "program": "dft", "known_error": "In our tests on 11 semiconductors with no atom heavier than tellurium, r²SCAN's split-off energies were typically 5% under the measured ones (in Carrier and Wei, arXiv:cond-mat/0403409), while its gaps are usually too narrow, and its spin splittings have had only one test against measurement (Sakano et al., arXiv:1205.3005)."}, "notes": ["The bands, and so the gap, were made self-consistent with spin–orbit coupling, with no atom moved.", "The crystal has an inversion, which with time reversal keeps every level twofold, so no band's spins are split.", "The remaining notes are on the crystal's structure and ground state.", "The gap of a halide in r²SCAN+rVV10 is typically 25 to 35% too narrow, by our tests.", "With spin–orbit coupling a gap in r²SCAN+rVV10 is usually too narrow, so it needn't be nearer the real one than the gap without."], "structure": {"cell": {"a": 21.654, "b": 4.958, "c": 9.944, "beta": 103.46}, "sites": [["Rb", "4i", 0.1588, 0, 0.591], ["Rb", "4i", 0.1709, 0, 0.0735], ["Rb", "4i", 0.4973, 0, 0.2686], ["I", "2a", 0, 0, 0], ["I", "4i", 0.3316, 0, 0.6653], ["Br", "4i", 0.3345, 0, 0.1681], ["Cl", "2c", 0, 0, 0.5]], "relaxed_in": "r²SCAN+rVV10", "starting_structure": "a calculated one from the Alexandria database"}, "values": {"r²SCAN_gap_without_the_coupling_eV": 4.43, "r²SCAN_gap_with_the_coupling_eV": 4.13, "valence_top_at": "Γ", "conduction_bottom_at": "Γ", "valence_spin_splitting_meV": 0, "valence_spin_splitting_coefficient_α_eV_Å": 0, "conduction_spin_splitting_meV": 0, "conduction_spin_splitting_coefficient_α_eV_Å": 0}, "ground_state": {"method": "r²SCAN+rVV10", "program": "dft", "energy_above_hull_meV_per_atom": 11, "magnetic_order": "none"}, "notes_on_the_results": {"notes": ["Without the coupling, neither edge is a threefold level that lies clear of the other bands, so no split-off energy is given."]}, "run_times": {"this_property": ["r²SCAN single point (12 atoms, 24 k-points): 20 s on 4 vCPUs (Intel Xeon).", "r²SCAN single point (12 atoms, 96 k-points): 10 s on 16 vCPUs (Intel Xeon).", "r²SCAN single point with band energies (12 atoms, 24 k-points, bands at 60 k-points): 46 s on 16 vCPUs (Intel Xeon).", "r²SCAN single point with band energies (12 atoms, 24 k-points, bands at 5 k-points): 17 s on 4 vCPUs (Intel Xeon).", "r²SCAN+SOC single point with band energies (12 atoms, 24 k-points, with a search for the band edges over many further k-points): 21 s on 16 vCPUs (Intel Xeon).", "Together these used 23 vCPU-minutes."]}}